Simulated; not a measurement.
{"formula": "TaVO4", "space_group": "I4_1md", "property": "band gap and magnetic moments under pressure", "method": {"name": "r²SCAN+U (U = 1 eV on V), from cells of slightly less and more volume with the shape and atoms relaxed, at 0 K", "program": "dft", "known_error": "In our tests of r²SCAN on nine mostly stiff crystals without moments, the gap's dE/d ln V was on average 1.0 eV from the measured one and its dE/dP 7 meV per GPa, though a soft crystal's error per GPa can be many times that, and those tests say nothing of a magnet's slopes."}, "notes": ["The slopes leave out spin–orbit coupling, which can change them.", "The remaining notes are on the crystal's structure and ground state.", "In our tests on oxides, the gap in r²SCAN with a U missed measured ones by 0.5 eV on average, and was about as often too wide as too narrow.", "r²SCAN+U can choose the wrong magnetic order, or give one to a crystal that really has none."], "values": {"gap_slope_with_pressure_meV_per_GPa": -9.4, "gap_slope_with_log_volume_eV": 2.19, "least_direct_gap_slope_with_log_volume_eV": 1.62, "log_moment_slope_with_log_volume": 0.15, "hydrostatic_bulk_modulus_GPa": 232}, "structure": {"cell": {"a": 6.614, "c": 6.09}, "sites": [["Ta", "4a", 0, 0, 0], ["V", "4a", 0, 0, 0.4882], ["O", "8b", 0, 0.2991, 0.4809], ["O", "8b", 0, 0.3022, 0.9948]], "relaxed_in": "r²SCAN+U (U = 1 eV on V)", "starting_structure": "a calculated one from the Materials Project"}, "ground_state": {"method": "r²SCAN+U", "program": "dft", "energy_above_hull_meV_per_atom": 0, "band_gap_eV": 1.26, "band_gap_with_spin_orbit_eV": 1.26, "magnetic_order": "ferromagnetic"}, "notes_on_the_results": {"notes": ["With 2% less and more volume (steps of 0.02 in ln V), and the shape and atoms relaxed, in the same magnetic order, the pressure changes by +4.85 and −4.42 GPa, which is a bulk modulus of 232 GPa. Each 1% of volume changes a by 0.35% and c by 0.30%.", "The r²SCAN+U gap changes by −45 meV when squeezed and by +42 meV when stretched, so dE/d ln V is 2.19 eV and dE/dP is −9.4 meV per GPa.", "The least direct gap changes by −34 meV when squeezed and by +31 meV when stretched, so its dE/d ln V is 1.62 eV and its dE/dP is −7.0 meV per GPa.", "The integral of the spin density's size, which is 0.35 μB per atom, changes by −0.29% when squeezed and by +0.30% when stretched, so d ln m/d ln V is 0.15. The net moment doesn't change."]}, "run_times": {"this_property": ["r²SCAN+U relaxation in a fixed cell, 5 runs (12 atoms, 7×7×7 k-mesh, spin-polarised): from 17 s (2 steps) to 45 s (5 steps) on 16 vCPUs (AMD EPYC), summing to 2.6 min.", "r²SCAN+U single point with band energies, 3 runs (12 atoms, 7×7×7 k-mesh, spin-polarised): from 12 s (bands at 44 k-points) to 29 s (bands at 42 k-points) on 16 vCPUs, summing to 62 s.", "Together these used 58 vCPU-minutes."]}}